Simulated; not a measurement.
{"film": "amorphous In–Ga–Zn oxide (In:Ga:Zn = 1:3:2)", "atoms_in_a_cell": {"In": 12, "Ga": 36, "Zn": 24, "O": 96}, "method": "Plane-wave PAW calculations in our DFT code, on periodic amorphous cells of about 72 metal atoms, which a learned potential quenched and r²SCAN relaxed. The other methods are single points there, and the nuclei are at rest. DD-PBE0 has 1/ε∞ of exact exchange, and HISS is a double range-separated hybrid. DD-RSH-CAM has Thomas and Fermi's range here, counting the d shells, which isn't fitted to ε(q) as the published method's is. In the gaps that share is 0.294 and that range 1.29 Å⁻¹, while for ε∞ DD-PBE0's share is 1.11 over r²SCAN's ε∞ of the cell. The structures are from the one k-point (¼, ¼, ¼), and the levels and masses from a 2×2×2 mesh that includes Γ. Permittivities are by perturbation theory, with the field on a shifted 2×2×2 mesh. The middle of the smooth cutoff is at 540 eV, or 510 in the hybrids and 570 in TASK, and the ageing's trials were at 330.", "film's_making": "The film is modelled by 8 cubic, periodic and stoichiometric cells of 168 atoms, with no surface and no hydrogen of their own. A learned potential cooled each from a melt, at 10 K/ps from 1,900 to 700 K, at no pressure. r²SCAN relaxed the cells to zero pressure, though a cube keeps a shear stress of about 1 GPa, and aged them: it put a vacancy (neutral, and +2) or a proton at each O, or a hydride beside each metal atom, relaxed, undid that and relaxed again, and kept any form that was over 0.04 eV lower with no O–O or metal–metal bond. A wider search can still find lower ones. A sputtered or ALD film isn't made so, and its structure may differ.", "definitions": "The gap is from the highest filled level to the lowest empty one. The former is a localised tail state, so it isn't a Tauc gap. An edge's zero is the electrostatic potential within 0.5 Å of the O nuclei, less the free atom's, as a mean. It depends on the PAW datasets, so only changes between films in one method mean anything. Those aren't band offsets, since the zero moves with O's neighbours, as a core level does. The mass is the mean of three at the conduction band's minimum, with no carriers. The ions' part is harmonic and at fixed strain, and one soft mode can raise it greatly, so a film's is its cells' median. A metal atom is bonded to each O within 2.65 Å for In, 2.4 for Ga and 2.5 for Zn. The number of atoms that a state is spread over is the inverse of the sum of their shares' squares. Bragg strength is the mean of the three largest |⟨exp(ik·r)⟩|², and crystal-like atoms are counted by Steinhardt's q₆, each for the more ordered of the cations and the anions. A cell that passed 0.35 or 25% was dropped.", "known_errors": "In one cell of InGaZnO₄, Γ alone gave gaps within 0.05 eV (1.1%) of this mesh's in r²SCAN, TASK, HSE06, PBE0, DD-RSH-CAM and G₀W₀, and finer meshes raised r²SCAN's ε∞ by 0.4%. G₀W₀'s gap there, at Γ, was 21% wider from HSE06 than from r²SCAN. Before any ageing, eight cells of InGaZnO₄ that were three times as large had mean gaps at Γ 11 ± 4% narrower in r²SCAN and 7 ± 2% in HSE06 than eight of this size (with standard errors). So the gap isn't converged in size, probably since a larger cell holds a deeper tail state. In r²SCAN those cells were 1.3 ± 0.8% denser, and their mean bonds 0.1 to 0.2% longer. For ten cells drawn at random across the films, r²SCAN in VASP (at 600 eV, with its own PAW datasets) gave gaps at Γ 1.2 to 2.7% narrower than our DFT code's, and pressures of 0.8 to 1.1 GPa, which our DFT code's stiffnesses turn into 0.8 to 1.2% more volume. With harder datasets, at 750 eV and Γ alone, one of them had −0.6 GPa.", "lab_check": "Against measured films, r²SCAN's densities of InGaZnO₄, In₂O₃ and Ga₂O₃ were 2.3% off and the peaks of six bond lengths 0.9% (root mean squares), within our bars of 5 and 2%. Ten measured gaps, of eight compositions from In:Ga:Zn 1:0:1 to Ga₂O₃, were compared with the nearest of ours. On average HSE06's were 21% too narrow, which misses our bar of 15%, r²SCAN's 56%, TASK's 25% and those of G₀W₀ on r²SCAN 6%, while HISS's were 8% too wide, DD-PBE0's 9% and DD-RSH-CAM's 34%. A measured gap is an extrapolated onset, which leaves out the tail states that set these. HSE06's changes with composition were off by 18% of the measured changes (0.14 eV), within our bar of 50%. With no bar set, for InGaZnO₄ and Ga₂O₃ the root of DD-PBE0's ε∞ was 3 to 5% under the refractive index at 620 to 980 nm, and that ε∞ with the ions' part was 1 and 10% over the static permittivity. The masses and edges weren't checked.", "network_in_r²SCAN": {"percent_of_atoms_by_their_number_of_bonds": {"In": {"4": 3, "5": 53, "6": 44}, "Ga": {"4": 77, "5": 22, "6": 1}, "Zn": {"3": 2, "4": 78, "5": 20, "6": 1}, "O": {"2": 1, "3": 68, "4": 31, "5": 0}}, "bonds'_quartiles_Å": {"In–O": [2.097, 2.154, 2.224], "Ga–O": [1.836, 1.86, 1.895], "Zn–O": [1.944, 1.989, 2.049]}, "percent_of_linked_polyhedra_that_share": {"a corner": 86, "an edge": 14, "a face": 0}, "radius_of_a_cell's_widest_void_to_the_nuclei_Å": 2.6, "Bragg_strength": 0.16, "percent_of_crystal-like_atoms": 2, "mean_Bader_charges_e": {"In": 1.95, "Ga": 1.95, "Zn": 1.33, "O": -1.31}}, "edge_states_in_HSE06": {"highest_filled": {"atoms_that_it_is_spread_over": 9, "percent_on": {"In": 1, "Ga": 1, "Zn": 12, "O": 85}}, "lowest_empty": {"atoms_that_it_is_spread_over": 149, "percent_on": {"In": 13, "Ga": 20, "Zn": 16, "O": 51}}}, "warnings_on_these_values": ["permittivities: soft_polar_mode (in 8 of 8 cells)"], "values": {"gap, in eV": {"mean": {"r²SCAN": 1.67, "TASK": 2.71, "HSE06": 2.83, "HISS": 3.77, "DD-PBE0": 3.97, "DD-RSH-CAM": 4.75, "G₀W₀ on r²SCAN": 3.39}, "standard_deviation_over_cells": {"r²SCAN": 0.07, "TASK": 0.08, "HSE06": 0.08, "HISS": 0.08, "DD-PBE0": 0.08, "DD-RSH-CAM": 0.1, "G₀W₀ on r²SCAN": 0.11}}, "valence edge against a reference at the O atoms, in eV": {"mean": {"r²SCAN": -10.12, "TASK": -10.61, "HSE06": -10.96, "HISS": -11.97, "DD-PBE0": -11.69, "DD-RSH-CAM": -12.49}, "standard_deviation_over_cells": {"r²SCAN": 0.07, "TASK": 0.08, "HSE06": 0.08, "HISS": 0.07, "DD-PBE0": 0.07, "DD-RSH-CAM": 0.09}}, "conduction edge against a reference at the O atoms, in eV": {"mean": {"r²SCAN": -8.45, "TASK": -7.89, "HSE06": -8.13, "HISS": -8.21, "DD-PBE0": -7.72, "DD-RSH-CAM": -7.74}, "standard_deviation_over_cells": {"r²SCAN": 0.03, "TASK": 0.04, "HSE06": 0.03, "HISS": 0.03, "DD-PBE0": 0.03, "DD-RSH-CAM": 0.03}}, "electron's effective mass, in m₀": {"mean": {"r²SCAN": 0.258, "TASK": 0.315, "HSE06": 0.281}, "standard_deviation_over_cells": {"r²SCAN": 0.004, "TASK": 0.006, "HSE06": 0.005}}, "optical permittivity ε∞": {"mean": {"r²SCAN": 3.79, "DD-PBE0": 3.4}, "standard_deviation_over_cells": {"r²SCAN": 0.05, "DD-PBE0": 0.05}}, "ions' part of the static permittivity": {"median": {"r²SCAN": 7.9}, "standard_deviation_over_cells": {"r²SCAN": 1.0}}, "density, in g/cm³": {"mean": {"r²SCAN": 5.48}, "standard_deviation_over_cells": {"r²SCAN": 0.08}}, "mean In–O bond, in Å": {"mean": {"r²SCAN": 2.171}, "standard_deviation_over_cells": {"r²SCAN": 0.01}}, "mean Ga–O bond, in Å": {"mean": {"r²SCAN": 1.879}, "standard_deviation_over_cells": {"r²SCAN": 0.008}}, "mean Zn–O bond, in Å": {"mean": {"r²SCAN": 2.01}, "standard_deviation_over_cells": {"r²SCAN": 0.01}}, "mean number of bonds of In": {"mean": {"r²SCAN": 5.41}, "standard_deviation_over_cells": {"r²SCAN": 0.19}}, "mean number of bonds of Ga": {"mean": {"r²SCAN": 4.24}, "standard_deviation_over_cells": {"r²SCAN": 0.08}}, "mean number of bonds of Zn": {"mean": {"r²SCAN": 4.19}, "standard_deviation_over_cells": {"r²SCAN": 0.1}}, "mean number of bonds of O": {"mean": {"r²SCAN": 3.31}, "standard_deviation_over_cells": {"r²SCAN": 0.05}}}, "ageing_in_r²SCAN": {"trials": 3693, "of_which_lowered_the_cell": 19, "lower_forms_taken": 15, "each_cell's_fall_in_energy_eV": [0.18, 0.0, 0.0, 0.0, 0.31, 1.25, 0.0, 0.07], "like_trials_afterwards_at_random_sites": 192, "falls_of_over_0.04_eV_in_those": []}, "note_on_the_runs": "A run of the ageing, or of its test, holds dozens to hundreds of relaxations, of which only the longest gives the steps and atoms below. A figure in a warning there is one run's.", "run_times": ["anneals by molecular dynamics, and relaxations with a learned potential, and not DFT, 7 runs (168 atoms): 122 to 1,070 s each on one shared H100.", "r²SCAN relaxation of the atoms and the volume, in our DFT code, 14 runs (168 atoms): 10 to 15 s each on one H200.", "r²SCAN relaxations that age the cell, in our DFT code, 18 runs (167 to 169 atoms): 42 to 1,215 s each on one H200.", "permittivities by perturbation theory, in r²SCAN and then DD-PBE0, in our DFT code, 8 runs (168 atoms): 160 to 175 s each on one H200.", "single points in r²SCAN, TASK, HSE06, HISS, DD-PBE0, DD-RSH-CAM, with the search for lower states, in our DFT code, 8 runs (168 atoms): 175 to 201 s each on one H200.", "G₀W₀ on r²SCAN, in our DFT code, 8 runs (168 atoms): 34 to 60 s each on one H200.", "effective masses by perturbation theory, in r²SCAN, TASK and HSE06, in our DFT code, 8 runs (168 atoms): 20 to 27 s each on one H200.", "r²SCAN relaxations that test the cell's ageing, in our DFT code, 8 runs (167 atoms): 88 to 115 s each on one H200."]}